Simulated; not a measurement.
{"formula": "K2NaAlF6", "space_group": "Fm-3m", "property": "orbital make-up of the electronic states", "method": {"name": "r²SCAN, with Löwdin's projections of the states", "program": "our DFT code", "known_error": "In our tests on 61 crystals, our DFT code and VASP agreed within 0.05 eV on a centre and 1 point on a share nine times in ten, but another choice of orbitals often changes a share by 10 to 60% of itself, and typically moves a centre by 0.1 eV, or by 0.3 for an early metal's d and 0.7 for a metal's p."}, "notes": ["Our DFT code projects the states on free atoms' orbitals, made orthogonal by Löwdin's method, and our own script averages over energy, so counts and shares are approximate.", "A shell's centre is the mean energy of the middle 80% of its filled states, over all its element's atoms, and its marks are the means around their 10% and 90% points. Its count includes its share of the bonds, so a formally empty shell has one too.", "What a shell has below the lowest energy that is counted, as in the 2s bands of N, O and F, is left out, so its count can be short.", "Energies are from the valence-band top, and states are counted down to −12 eV, or −17 for K 3p. A shell may have gaps between its marks, so its centre is a mean and needn't be a level. Weight in a distant band can pull a mark far out, and the centre too.", "The shares of the highest filled and the lowest empty state are means over any states that are degenerate with them. Those within 0.3 eV can differ, since a flatter band nearby can outweigh that state.", "The remaining notes are on the crystal's structure and ground state.", "The gap of a halide in r²SCAN is typically 25 to 35% too narrow, by our tests."], "caution": "Some of these results are doubtful; see the notes after them.", "values": {"filled_shells": {"K 3p": {"electrons_per_atom": 6.0, "centre_eV": -9.42, "lower_mark_eV": -9.5, "upper_mark_eV": -9.3}, "Al 3p": {"electrons_per_atom": 0.5, "centre_eV": -2.68, "lower_mark_eV": -4.9, "upper_mark_eV": -1.9}, "F 2p": {"electrons_per_atom": 5.8, "centre_eV": -1.32, "lower_mark_eV": -3.0, "upper_mark_eV": -0.2}}, "shares_within_0.3_eV_of_the_valence_band_top_percent": {"F 2p": 99, "the rest": 1}, "shares_within_0.3_eV_of_the_conduction_band_bottom_percent": {"F 2p": 1, "the rest": 98}, "shares_of_the_highest_filled_state_percent": {"F 2p": 100}, "shares_of_the_lowest_empty_state_percent": {"the rest": 100}}, "structure": {"cell": {"a": 8.084}, "sites": [["K", "8c", 0.25, 0.25, 0.25], ["Na", "4a", 0, 0, 0], ["Al", "4b", 0.5, 0.5, 0.5], ["F", "24e", 0.2758, 0, 0]], "relaxed_in": "r²SCAN", "starting_structure": "a measured one from the Crystallography Open Database"}, "ground_state": {"method": "r²SCAN", "program": "our DFT code", "energy_above_hull_meV_per_atom": 0, "magnetic_order": "none"}, "notes_on_the_results": {"notes": ["The highest energy at which K 3p holds most of the states is −9.28 eV, and the next band begins 4.90 eV above that.", "The rest of the states lies in shells that aren't named, such as most elements' outer s, or in no orbital, as between the atoms. At the conduction-band bottom it is so large that the named shells are a poor description. Most metals' empty p shells aren't projected on, so their neighbours' counts and shares take in part of that weight."]}, "run_times": {"this_property": ["Our DFT code, r²SCAN single point with density of states (10 atoms, 6×6×6 k-mesh, 12×12×12 k-mesh for the density of states): 4 s on 16 vCPUs (AMD EPYC)."]}}